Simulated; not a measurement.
{"material": "amorphous Pb₂₈Bi₂₄Ti₁₃Te₃₅ oxide", "family": "optical oxide films and glasses", "design": {"base": "Te", "second": "Ti", "second_percent": 13, "third": "Pb", "third_percent": 28, "fourth": "Bi", "fourth_percent": 24}, "nominal_atomic_percent": {"Bi": 9.23, "O": 61.54, "Pb": 10.77, "Te": 13.46, "Ti": 5.0}, "method": "One cell of this glass, which learned potentials quenched from the melt and DFT then relaxed. One cell's values scatter about the glass's. Springs kept the hot anions from pairing. So fast a quench leaves more disorder than a real glass has, and the composition may really crystallise or unmix. VASP then calculated the cells in r²SCAN+rVV10 at one k-point, without spin. A cell counts as relaxed if no force is over 0.15 eV/Å. A learned potential proposes how the ions follow a strain or a field, and directions in which it slides are pinned. That can leave one cell's modulus a fifth too high. The moduli are Voigt's averages, an upper bound. Neighbours are counted within 1.32 times the cation's usual distance to its three nearest anions, and their means are over the cations. The mean bond length averages each kind of bond's median. The formation energy is from the elements' crystals and molecules, whose runs had their own cutoff and k-meshes, with no correction. The electrons' responses are plain r²SCAN's. The spectrum is of independent electrons on a finer mesh, with the empty bands raised by HSE06's shift. Tauc's line is fitted where α is 30,000 to 200,000 per cm, and no gap is given where it ends well below the cells' lowest transitions. The index is at 633 nm, from ε∞ in a finite field, with that spectrum's dispersion.", "check_against_measurements": {"summary": "Against measurements on dense films and bulk glasses of oxides and oxynitrides, this method's mean error, and its root-mean-square error in a change, were: density 1% low and 5% (45 cases); Young's modulus 18% low and 21% (29 cases); index 1% high and 3% (34 cases); dielectric constant κ 3% low and 37% (76 cases); Tauc gap 13% low and 23% (31 cases, and 1 with no value). Over amorphous materials of all sorts, they were 1% high and 2% for 50 bond lengths, and 1% high and 13% for 53 coordination numbers. No formation energy or thermal conductivity was compared.", "properties": {"density": {"bar": "met", "least_change_taken_as_resolved": "12%"}, "Young's modulus": {"bar": "missed, with an error in a change of 21% (23% among films), against a bar of 11% and 64% for predicting no change", "least_change_taken_as_resolved": "26%"}, "refractive index": {"bar": "missed, with an error in a change of 4.1% among films, against a bar of 3.5% and 19% for predicting no change", "least_change_taken_as_resolved": "7%"}, "dielectric constant κ": {"bar": "missed, with an error in a change of 37% (45% among films), against a bar of 15% and 90% for predicting no change", "least_change_taken_as_resolved": "57%"}, "Tauc gap": {"bar": "missed, with an error in a change of 23%, against a bar of 9% and 39% for predicting no change", "least_change_taken_as_resolved": "26%"}, "mean bond length": {"bar": "missed, with an error in a change of 2.7% among films, against a bar of 2% and 22% for predicting no change", "least_change_taken_as_resolved": "4%"}, "mean coordination number": {"bar": "missed, with an error in a change of 13% (15% among films), against a bar of 10% and 69% for predicting no change", "least_change_taken_as_resolved": "17%"}}}, "atoms_in_the_cell": {"Bi": 10, "O": 62, "Pb": 11, "Te": 13, "Ti": 5}, "density_g_per_cm3": 7.021, "youngs_modulus_gpa": 43.633, "mean_coordination": 4.846, "mean_bond_length_angstrom": 2.231, "formation_energy_ev_per_atom": -1.559, "bulk_modulus_gpa": 34.33, "shear_modulus_gpa": 16.936, "failures": [], "structure_from_the_learned_potential": {"cubic_cell_side_angstrom": 11.972, "positions_angstrom": {"Bi": [[2.996, 10.688, 0.863], [8.517, 4.351, 3.942], [7.098, 11.337, 9.262], [8.047, 9.313, 0.228], [3.777, 0.491, 9.873], [4.184, 7.129, 0.886], [1.858, 7.808, 4.062], [11.322, 5.058, 10.103], [6.565, 7.144, 9.742], [4.089, 10.829, 6.622]], "O": [[5.105, 11.25, 8.354], [9.396, 7.713, 1.284], [10.001, 9.833, 11.201], [5.147, 5.14, 1.936], [2.813, 5.328, 0.105], [10.611, 5.189, 3.393], [6.795, 10.738, 5.676], [2.577, 8.484, 0.086], [10.547, 6.932, 10.633], [3.359, 0.678, 0.09], [9.08, 0.125, 1.652], [5.849, 5.308, 11.115], [1.35, 0.147, 9.942], [6.076, 6.001, 4.3], [11.608, 3.392, 5.701], [2.117, 2.926, 10.041], [8.959, 4.796, 10.603], [8.826, 5.006, 6.056], [10.587, 10.048, 2.763], [8.266, 6.878, 8.41], [5.85, 0.374, 10.62], [5.07, 2.888, 0.505], [5.078, 4.175, 6.22], [1.64, 0.534, 2.57], [4.504, 0.899, 5.709], [9.631, 9.911, 5.49], [10.498, 11.906, 9.328], [3.479, 10.439, 10.633], [1.567, 4.898, 6.93], [7.559, 2.917, 0.137], [7.917, 5.23, 1.288], [5.364, 11.124, 3.062], [5.709, 8.907, 1.42], [3.428, 7.387, 2.799], [4.032, 1.842, 3.082], [7.252, 2.209, 6.566], [3.048, 8.923, 8.174], [0.931, 7.716, 6.693], [8.305, 11.926, 11.107], [6.983, 9.399, 10.103], [0.938, 9.135, 9.903], [1.507, 9.989, 3.583], [1.322, 6.115, 9.848], [0.225, 7.288, 2.45], [7.841, 7.314, 11.364], [10.689, 5.805, 8.148], [0.804, 10.663, 0.901], [9.526, 3.443, 8.397], [10.888, 5.382, 0.678], [3.77, 7.148, 10.111], [7.876, 9.633, 2.949], [7.544, 8.026, 5.465], [1.186, 5.42, 4.271], [0.319, 1.945, 8.029], [6.401, 3.35, 3.625], [9.378, 2.48, 4.232], [11.196, 0.276, 3.701], [6.969, 4.586, 8.209], [3.589, 7.454, 5.773], [10.024, 2.221, 11.084], [2.478, 11.865, 7.417], [1.787, 1.893, 4.893]], "Pb": [[11.629, 2.467, 3.532], [5.883, 6.643, 6.356], [9.682, 8.038, 3.553], [2.964, 2.636, 1.1], [10.056, 1.967, 6.776], [6.397, 0.965, 0.769], [2.361, 2.525, 6.995], [6.456, 1.008, 4.543], [0.56, 10.825, 8.163], [11.853, 8.483, 0.089], [10.314, 8.012, 8.73]], "Te": [[0.067, 5.26, 5.865], [8.06, 9.561, 6.419], [3.018, 5.34, 10.221], [2.579, 7.189, 7.38], [5.99, 9.382, 3.253], [9.386, 11.487, 3.363], [8.467, 2.941, 10.384], [0.113, 5.403, 2.232], [2.982, 0.655, 4.087], [4.963, 4.564, 3.773], [0.549, 1.859, 9.913], [5.947, 3.129, 7.522], [10.197, 11.824, 11.192]], "Ti": [[9.092, 6.141, 0.328], [0.43, 11.021, 2.673], [2.67, 8.829, 10.162], [8.881, 5.121, 7.806], [6.249, 4.327, 0.548]]}}, "structure_relaxed_by_dft": {"cubic_cell_side_angstrom": 11.974, "positions_angstrom": {"Bi": [[3.004, 10.679, 0.903], [8.547, 4.352, 3.903], [7.102, 11.328, 9.251], [8.027, 9.268, 0.202], [3.773, 0.465, 9.881], [4.208, 7.069, 0.851], [1.877, 7.741, 4.05], [11.287, 5.036, 10.025], [6.535, 7.103, 9.732], [4.089, 10.817, 6.662]], "O": [[5.077, 11.164, 8.438], [9.4, 7.647, 1.293], [9.997, 9.71, 11.193], [5.295, 5.2, 1.895], [2.849, 5.293, 0.099], [10.635, 5.164, 3.374], [6.816, 10.886, 5.864], [2.564, 8.441, 0.098], [10.504, 6.89, 10.675], [3.407, 0.666, 0.127], [9.316, 0.414, 1.642], [5.893, 5.2, 11.083], [1.225, 0.201, 10.011], [6.159, 6.043, 4.268], [11.655, 3.406, 5.795], [2.243, 2.929, 10.183], [8.969, 4.732, 10.552], [8.799, 5.133, 5.987], [10.548, 10.136, 2.677], [8.244, 6.945, 8.397], [5.872, 0.462, 10.581], [5.154, 2.849, 0.624], [5.039, 4.237, 6.166], [1.691, 0.507, 2.593], [4.456, 0.889, 5.758], [9.628, 10.076, 5.406], [10.243, 11.557, 9.171], [3.448, 10.424, 10.663], [1.528, 4.92, 7.006], [7.623, 2.832, 0.019], [8.009, 5.123, 1.267], [5.255, 11.071, 3.157], [5.614, 8.967, 1.383], [3.443, 7.162, 2.793], [4.053, 1.786, 3.19], [7.198, 2.285, 6.541], [3.02, 8.894, 8.186], [1.003, 7.658, 6.63], [8.27, 11.711, 11.185], [6.977, 9.355, 10.091], [0.925, 9.118, 9.922], [1.502, 9.93, 3.469], [1.305, 6.073, 9.902], [0.236, 7.25, 2.434], [7.808, 7.238, 11.38], [10.656, 5.856, 8.125], [0.801, 10.694, 0.86], [9.401, 3.502, 8.283], [10.941, 5.323, 0.656], [3.742, 7.114, 10.114], [7.806, 9.681, 2.896], [7.555, 8.192, 5.429], [1.187, 5.431, 4.33], [0.241, 2.197, 8.322], [6.408, 3.39, 3.615], [9.419, 2.475, 4.359], [11.257, 0.28, 3.782], [6.914, 4.696, 8.133], [3.635, 7.514, 5.761], [9.922, 2.02, 10.675], [2.498, 11.865, 7.544], [1.773, 1.879, 4.943]], "Pb": [[11.739, 2.481, 3.63], [5.951, 6.743, 6.31], [9.651, 8.149, 3.547], [3.028, 2.604, 1.171], [9.992, 1.976, 6.736], [6.476, 0.915, 0.748], [2.254, 2.596, 7.073], [6.393, 1.025, 4.533], [0.554, 10.817, 8.208], [11.895, 8.456, 0.119], [10.258, 8.106, 8.839]], "Te": [[0.061, 5.295, 5.91], [8.132, 9.676, 6.424], [3.002, 5.305, 10.216], [2.642, 7.185, 7.36], [5.953, 9.351, 3.217], [9.449, 11.646, 3.313], [8.378, 2.939, 10.21], [0.113, 5.379, 2.212], [2.97, 0.622, 4.17], [5.016, 4.65, 3.716], [0.604, 1.972, 10.155], [5.897, 3.219, 7.48], [10.166, 11.697, 11.032]], "Ti": [[9.132, 6.121, 0.301], [0.429, 11.022, 2.634], [2.657, 8.811, 10.199], [8.848, 5.208, 7.739], [6.345, 4.269, 0.526]]}}, "run_times": ["melt and quench on the learned potential PET-MAD-S 1.6 (with VASP's single points, to correct its pressure), 6 runs (96 to 104 atoms): 8,194 to 14,254 s each on 4 vCPUs (AMD EPYC).", "r²SCAN+rVV10 relaxation in VASP, 6 runs (96 to 104 atoms): 1,757 to 4,895 s each on 16 vCPUs (AMD EPYC).", "r²SCAN response to a field in VASP, 4 runs (96 to 104 atoms): 1,179 to 9,584 s each on 16 vCPUs (AMD EPYC, Intel Xeon).", "r²SCAN response to a field in VASP (again, by damped steps, as the Born charges had missed their sum rule), 2 runs (99 to 104 atoms): 3,368 to 4,494 s each on 16 vCPUs (AMD EPYC).", "r²SCAN+rVV10 force constants in VASP, 3 runs (99 to 104 atoms): 875 to 1,102 s each on 16 vCPUs (AMD EPYC).", "r²SCAN+rVV10 elastic constants in VASP, 6 runs (96 to 104 atoms): 1,097 to 2,182 s each on 16 vCPUs (AMD EPYC, Intel Xeon).", "HSE06 levels in VASP, 4 runs (96 to 104 atoms): 323 to 430 s each on 16 vCPUs (AMD EPYC, Intel Xeon).", "r²SCAN optical spectrum in VASP, 4 runs (96 to 104 atoms): 762 to 977 s each on 16 vCPUs (AMD EPYC, Intel Xeon).", "r²SCAN response to a field in VASP (again, by damped steps, as the Born charges had missed their sum rule), with no result, 2 runs: 6,491 to 6,624 s each on 16 vCPUs (AMD EPYC)."]}